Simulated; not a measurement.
{"material": "Pm-3m Ti₃InN(100) on P-3m1 TiSe₂(0001)", "family": "joints between two conductors", "design": {"substrate": "TiSe2", "film": "Ti3InN", "fit": 1}, "method": "One abrupt interface between two stoichiometric slabs in vacuum, at 0 K, with the film strained to the substrate. Indices are on the axes of each space group's standard setting. Each crystal was relaxed beforehand in r²SCAN+rVV10 in VASP. The learned potential PET-MAD ranked its faces and endings, and with D3 chose the arrangement, and but for magnetic metals and some other magnets set the film's thinning and inner displacements and each slab's far face, which DFT holds as they are. r²SCAN+rVV10 in our DFT code (PAW, 480 eV, dipole correction) relaxed up to 6 Å on each side of the interface, and the same atoms of each slab alone, for up to three pairs of endings. The values are those of the pair with the highest work of separation less the cost of its two cuts, which is the potential's less what the bare slabs gain in DFT.", "check_against_measurements": {"summary": "The works were compared with published values for 30 pairs. The 6 pairs of solid elements, whose values rest on estimated surface energies, were 0.27 J/m² off (root mean square), but the 24 of a metal on a carbide, nitride or boride, mostly measured as liquid drops and then raised by 28% (the median by which the solid metals' calculated surface energies exceed their liquids' measured surface tensions), were 1.3 J/m² too high on average, and their differences hardly beat predicting none (1.15 against 1.26 J/m²). The work functions of 41 faces, nearly all of elements, were 0.31 eV off, and 0.11 eV too low on average. Works between other compounds, and the distance, are unchecked. About a fifth of the library was added after this comparison: most of its magnets, ordered alloys and semimetals, every crystal of over 24 atoms, and those with Pr, Nd or a noble gas.", "properties": {"work of separation": {"bar": "missed, with an error in a change of 1.18 J/m², against a bar of 0.45 and 1.44 for predicting no change", "least_change_taken_as_resolved": "1.45 J/m²"}, "contact potential": {"bar": "missed, with an error in a change of 0.41 eV, against a bar of 0.30 and 0.82 for predicting no change", "least_change_taken_as_resolved": "0.45 eV"}}}, "warnings": ["Nothing tests how far the two crystals would react in time, or whether this interface could be grown. Other faces, endings or oxygen contents can give very different values."], "caution": "Some of these results are doubtful; see the notes after them.", "substrate": {"formula": "TiSe2", "space_group": "P-3m1", "lattice_lengths_A": [3.546, 3.546, 6.074], "face": "(0001)", "cells_in_the_ending": 1, "outer_planes_before_relaxing": "Se, Ti at 1.5 Å", "on_the_relaxed_bare_face": "each element's outermost atom lies at a depth of 0.0 Å for Se and 1.5 Å for Ti", "bare_work_function_eV": 5.5}, "film": {"formula": "Ti3InN", "space_group": "Pm-3m", "lattice_lengths_A": [4.179, 4.179, 4.179], "face": "(100)", "cells_in_the_ending": 1, "outer_planes_before_relaxing": "Ti₂N, TiIn at 2.1 Å", "on_the_relaxed_bare_face": "each element's outermost atom lies at a depth of 0.0 Å for N, 0.3 Å for Ti and 2.2 Å for In", "note": "The lattice lengths are the unstrained crystal's, and the bare levels the strained film's.", "bare_work_function_eV": 3.73}, "fit": "3 cells of Ti₃InN(100) on 5 of TiSe₂(0001), with [011] along [1-100], in 54.5 Å² and 75 atoms; the film is strained by +3.9% and +0.0% in the plane and −2.0% along its normal", "values": {"work_of_separation_J_per_m2": 1.67, "shortest_distance_across_A": 2.54, "contact_potential_eV": -1.77}, "standard_errors": {}, "definitions": {"work_of_separation_J_per_m2": "The energy to part the interface into two relaxed slabs, with the film still strained.", "shortest_distance_across_A": "The shortest distance between an atom of the substrate and one of the film.", "contact_potential_eV": "The film's work function less the substrate's, on the bare faces that join."}, "search": ["the learned potential PET-MAD, with D3's dispersion, relaxed 32 placings of 2 pairs of endings, and has a work of separation of 2.08 J/m² for this one", "TiSe₂ ends, before relaxing and in one cell of its face, in Se, Ti at 1.5 Å", "Ti₃InN ends, before relaxing and in one cell of its face, in Ti₂N, TiIn at 2.1 Å"], "other_endings": ["in the same DFT with Ti₃InN ending in TiIn, Ti₂N at 2.1 Å, which ranks 0.27 J/m² behind: contact potential −1.30 eV and work of separation 1.35 J/m², with a bare work function of 4.20 eV for Ti₃InN and Ti–Se nearest across (its joined cell's furthest atom, of Se, moved 0.12 Å)"], "bonding": "shortest distance across 2.54 Å (Ti–Se, the film's atom first); contacts within 1.17 times their covalent radii and 0.7 Å of both atoms' shortest: Ti–Se 14.7 per nm² at 2.54–2.94 Å", "structure": {"cell_A": [[0.0, 6.142, 0.0], [-8.865, -3.071, 0.0], [0.0, 0.0, 35.84]], "symbols": "Se Ti Se Se Ti Se Se Ti Se Se Ti Se Se Ti Se Se Ti Se Se Ti Se Se Ti Se Se Ti Se Se Ti Se Ti In Ti Ti N Ti In Ti Ti N Ti In Ti Ti N Ti In Ti Ti N Ti In Ti Ti N Ti In Ti Ti N Ti In Ti Ti N Ti In Ti Ti N Ti In Ti Ti N", "substrate_atoms": 30, "positions_from_the_learned_potential_A": [[-5.32, 1.02, 7.06], [-7.1, -0.01, 8.58], [-7.1, 2.05, 10.1], [-5.32, 1.02, 13.01], [-7.08, -0.02, 14.48], [-7.15, 1.96, 16.14], [-1.78, 1.02, 7.06], [-3.55, -0.01, 8.58], [-3.55, 2.05, 10.1], [-1.77, 1.01, 12.98], [-3.56, 0.03, 14.5], [-3.51, 2.08, 16.03], [-3.55, 4.09, 7.06], [-5.33, 3.06, 8.58], [-5.32, -1.02, 10.1], [-3.58, 4.11, 13.01], [-5.34, 3.05, 14.49], [-5.27, -1.11, 16.14], [-7.09, -2.05, 7.06], [-0.01, 6.13, 8.58], [-0.0, 2.05, 10.1], [-7.09, -2.06, 13.01], [-8.86, -3.04, 14.5], [-0.04, 2.08, 16.03], [-0.0, 4.09, 7.06], [-1.78, 3.06, 8.58], [-1.78, 5.12, 10.1], [-8.83, 1.04, 13.01], [-1.77, 3.07, 14.4], [-1.77, 5.13, 16.06], [-1.77, 3.79, 28.67], [-1.77, 0.72, 28.78], [-0.3, 2.26, 26.74], [-3.25, 2.26, 26.74], [-1.78, 3.79, 26.68], [-1.77, 3.8, 24.66], [-1.77, 0.72, 24.67], [-0.3, 2.26, 22.6], [-3.25, 2.26, 22.61], [-1.78, 3.79, 22.64], [-1.77, 3.85, 20.61], [-1.77, 0.69, 20.52], [-0.27, 2.24, 18.5], [-3.27, 2.24, 18.5], [-1.77, 3.73, 18.63], [-7.68, -2.35, 28.67], [-7.68, 0.72, 28.78], [-6.21, 2.26, 26.74], [-0.3, 5.33, 26.74], [-7.69, -2.35, 26.68], [-7.68, -2.35, 24.66], [-7.68, 0.72, 24.67], [-6.21, 2.27, 22.63], [-0.3, 5.33, 22.66], [-7.69, -2.34, 22.65], [-7.69, -2.36, 20.64], [-7.69, 0.76, 20.55], [-6.23, 2.32, 18.46], [-0.27, 5.32, 18.24], [-7.66, -2.3, 18.62], [-4.73, 0.72, 28.67], [-4.73, 3.79, 28.78], [-3.25, -0.81, 26.74], [-6.21, -0.81, 26.74], [-4.73, 0.72, 26.68], [-4.73, 0.72, 24.66], [-4.73, 3.79, 24.67], [-3.25, -0.8, 22.66], [-6.2, -0.81, 22.63], [-4.73, 0.73, 22.65], [-4.71, 0.71, 20.64], [-4.72, 3.83, 20.55], [-3.27, -0.81, 18.24], [-6.18, -0.76, 18.46], [-4.75, 0.77, 18.62]], "relaxed_positions_A": [[-5.32, 1.02, 7.06], [-7.1, -0.01, 8.58], [-7.1, 2.05, 10.1], [-5.34, 1.02, 13.06], [-7.1, -0.04, 14.56], [-7.15, 1.96, 16.17], [-1.78, 1.02, 7.06], [-3.55, -0.01, 8.58], [-3.55, 2.05, 10.1], [-1.78, 1.01, 13.02], [-3.59, 0.03, 14.54], [-3.49, 2.08, 16.08], [-3.55, 4.09, 7.06], [-5.33, 3.06, 8.58], [-5.32, -1.02, 10.1], [-3.59, 4.11, 13.05], [-5.33, 3.04, 14.56], [-5.27, -1.11, 16.17], [-7.09, -2.05, 7.06], [-0.01, 6.13, 8.58], [-0.0, 2.05, 10.1], [-7.09, -2.06, 13.06], [-8.85, -3.04, 14.54], [-0.08, 2.08, 16.08], [-0.0, 4.09, 7.06], [-1.78, 3.06, 8.58], [-1.78, 5.12, 10.1], [-8.83, 1.04, 13.05], [-1.79, 3.04, 14.44], [-1.78, 5.14, 16.08], [-1.77, 3.8, 28.7], [-1.77, 0.73, 28.82], [-0.29, 2.27, 26.77], [-3.25, 2.26, 26.77], [-1.77, 3.8, 26.71], [-1.77, 3.8, 24.7], [-1.77, 0.73, 24.7], [-0.3, 2.27, 22.61], [-3.24, 2.27, 22.61], [-1.77, 3.8, 22.67], [-1.77, 3.93, 20.65], [-1.77, 0.7, 20.55], [-0.27, 2.26, 18.64], [-3.27, 2.26, 18.63], [-1.77, 3.74, 18.64], [-7.68, -2.34, 28.7], [-7.68, 0.73, 28.82], [-6.2, 2.27, 26.77], [-0.29, 5.34, 26.77], [-7.68, -2.34, 26.71], [-7.68, -2.34, 24.7], [-7.68, 0.73, 24.7], [-6.21, 2.25, 22.65], [-0.3, 5.35, 22.7], [-7.68, -2.34, 22.68], [-7.7, -2.42, 20.67], [-7.69, 0.74, 20.57], [-6.26, 2.26, 18.53], [-0.28, 5.38, 18.24], [-7.67, -2.31, 18.63], [-4.72, 0.73, 28.7], [-4.72, 3.8, 28.82], [-3.25, -0.8, 26.77], [-6.2, -0.81, 26.77], [-4.73, 0.73, 26.71], [-4.72, 0.73, 24.7], [-4.72, 3.8, 24.7], [-3.24, -0.8, 22.7], [-6.2, -0.82, 22.65], [-4.73, 0.73, 22.69], [-4.7, 0.65, 20.68], [-4.72, 3.81, 20.57], [-3.23, -0.77, 18.26], [-6.15, -0.82, 18.53], [-4.73, 0.74, 18.65]], "largest_force_eV_per_A": 0.062}, "notes_on_the_results": {"warnings": ["TiSe₂ has few states at its Fermi level, which its faces, strain or doping can therefore move, and it's calculated without spin–orbit coupling."]}, "run_times": ["structure search with the learned potential PET-MAD and D3 (75 atoms): 155 s on 16 vCPUs (AMD EPYC).", "r²SCAN+rVV10 relaxation of a slab in our DFT code, 5 runs (30 to 75 atoms): 37 to 142 s each on 16 vCPUs (AMD EPYC).", "r²SCAN+rVV10 single point of a slab in our DFT code, 2 runs (75 atoms): 207 to 214 s each on 60 vCPUs (Intel Xeon).", "r²SCAN+rVV10 single point of a slab in our DFT code, 3 runs (30 to 45 atoms): 73 to 128 s each on 16 vCPUs (AMD EPYC)."]}